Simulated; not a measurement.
{"formula": "WO3", "space_group": "P2_1/c", "property": "point defect", "of": {"defect": "O vacancy", "site": ["O", "4e", 0.2482, 0.1849, 0.4941]}, "method": {"name": "r²SCAN supercell at one k-point, searched from several starting structures in PBEsol, relaxed in VASP, given its energies by single points in our DFT code, corrected for its size, and set against HSE06's band edges, with VASP's changes of energy in a larger supercell of 160 atoms", "program": "VASP 6.6.1 for the supercells' structures, with our DFT code for their energies, our DFT code for the band edges and the permittivity, and pydefect 0.10.1 for the correction", "known_error": "Seven anion vacancies' levels were 0.6 eV from measured ones on average; formation energies were 0.5 eV off for Schottky and Frenkel pairs, nearly all in halides, and a like calculation of neutral oxygen vacancies was 0.8 eV off; those tests had no larger supercell. All those tests but the oxygen vacancies' had VASP's energies for the supercells, and not our DFT code's. The cells weren't relaxed again in our DFT code, which would usually change the energies only slightly."}, "notes": ["An element's sites are numbered in the order in which the structure lists them. In such a compound of W, HSE06's gap may be too wide as well as too narrow, and the levels' depths err with it. The edges' error also passes into the formation energies of charged states, and of those with a shallow or localised carrier.", "The remaining notes are on the crystal's structure and ground state.", "The gap in r²SCAN is typically 20 to 30% too narrow, by our tests."], "caution": "Some of these results are doubtful; see the notes after them.", "structure": {"cell": {"a": 5.285, "b": 5.193, "c": 7.742, "beta": 91.37}, "sites": [["W", "4e", 0.2458, 0.2351, 0.2139], ["O", "4e", 0.0395, 0.5372, 0.2827], ["O", "4e", 0.2482, 0.1849, 0.4941], ["O", "4e", 0.4687, 0.5315, 0.7173]], "relaxed_in": "r²SCAN", "starting_structure": "a calculated one from the Materials Project"}, "values": {"host_band_gap_eV": 3.09, "stable_charges": [2, 1, 0], "further_charges_may_be_stable": true, "transition_levels": [{"charges": "+2/+1", "above_valence_band_eV": 3.02, "below_conduction_band_eV": 0.07, "kind": "shallow donor"}, {"charges": "+1/0", "above_valence_band_eV": 3.07, "below_conduction_band_eV": 0.02, "kind": "shallow donor"}], "formation_energy_with_fermi_level_at_valence_band_top_eV": {"+2": -4.08, "+1": -1.06, "0": 2.01}, "formation_energy_with_fermi_level_in_mid_gap_eV": -1.0, "growth_for_these_energies": {"favours_the_defect": "most", "chemical_potentials_from_elements_at_0_K_eV": {"O": -2.3}, "in_equilibrium_with": ["solid W₉O₂₆ (structure by analogy)"]}, "opposite_growth": {"chemical_potentials_from_elements_at_0_K_eV": {"O": -1.1}, "in_equilibrium_with": ["O₂ gas at 1000 K and 1 bar"], "adds_to_formation_energy_eV": 1.2}}, "ground_state": {"method": "r²SCAN", "program": "our DFT code", "energy_above_hull_meV_per_atom": 0, "magnetic_order": "none"}, "notes_on_the_results": {"notes": ["Charges from +2 to 0 were calculated, in a supercell of 64 atoms whose images lie 10.4 Å apart. There, at one mean-value k-point, away from Γ, VASP relaxed 18 defect structures with PBEsol, and then, with r²SCAN, the best at each charge that the defect held. A relaxation stops, often at its first step in the second functional, once it is predicted to gain under 4 meV more in the first or 8 meV in the second, and that gain is counted. One that runs out of steps may have up to 50 meV left. The size correction (after Kumagai and Oba) uses a static permittivity of 10 to 60 by axis. Each of three sites of O had its own search through the charges. The numbers here are for the site O2, on which the defect costs least in r²SCAN, to within 0.1 eV, in mid-gap.", "Aligned by the mean electrostatic potential, HSE06's valence-band top lies 0.68 eV below r²SCAN's, and its conduction-band bottom 0.28 eV above r²SCAN's, whose gap is 2.12 eV with the supercell's settings. These values leave out spin–orbit coupling, which narrows the ground state's gap by 0.02 eV. Unless it is said below, a deep level stays put while those edges move, so its depth changes by that edge's shift.", "The formation energies and levels are from single points in our DFT code with r²SCAN, at the same k-point, on the structures that VASP relaxed: the perfect cell's and the defect's at a charge of +2. The elements' energies are our DFT code's too, as the chemical potentials are. The structures, the spins, the orbitals that decide which states count, the band masses and the changes in the larger supercell are VASP's. So are r²SCAN's own gap and band edges above. Any other structure's energy is VASP's, plus the two codes' difference at the nearest of those charges.", "With r²SCAN, VASP also relaxed the states that are stable or nearly so in a larger supercell, of 160 atoms whose images lie 13.9 Å apart, and corrected them likewise. That changed their energies by +0.26 eV at +2. The results include those changes, while the structures and any other state's energy are the first cell's. Counting from the valence-band top, the first cell alone gave (+2/+1) shallow, about 0.064 eV from the conduction-band bottom by a hydrogen-like model; (+1/0) shallow, about 0.016 eV from the conduction-band bottom by a hydrogen-like model. A still larger cell might move the formation energy by up to as much again, either way.", "The level (+2/+1) is shallow: no deeper state of its electron was found by a search that began in PBEsol, and a hydrogen-like model with a calculated band mass of 0.94 free-electron masses binds it by roughly 0.064 eV. The level (+1/0) is shallow: no deeper state of its electron was found by a search that began in PBEsol, and a hydrogen-like model with a calculated band mass of 0.94 free-electron masses binds it by roughly 0.016 eV.", "At a charge of +2, its nearest W (at first 1.75 Å away) moves about 0.65 Å outwards.", "No run was made at a negative charge, since the search stops where PBEsol shows no level of the defect's own for more electrons, so such a state isn't ruled out.", "The levels on the other sites are only for information, and are from r²SCAN's energies in the first supercell, counted from HSE06's valence-band top. On O1 it costs 0.55 eV more in mid-gap, and has (+2/+1) at 2.98 eV; (+1/0) not settled. On O3 it costs 0.62 eV more in mid-gap, and has (+2/+1) at 2.93 eV; (+1/0) not settled. So a lower state on another site may have been missed.", "O₂ is taken as no richer than at 1000 K and 1 bar, and all else is at 0 K. With the Fermi level less than 2.04 eV above the valence-band top its energy is below zero, so it would form until it had pushed the Fermi level back."]}, "run_times": {"this_property": ["Our DFT code, r²SCAN single point, 3 runs: from 5 s (16 atoms, 48 k-points) to 17 s (64 atoms, 1 k-point) on 4 vCPUs, summing to 35 s.", "Our DFT code, HSE06 single point with band energies (16 atoms, 48 k-points, bands at 4 k-points): 72 s on 16 vCPUs (Intel Xeon).", "Our DFT code, r²SCAN single point with band energies (16 atoms, 96 k-points, bands at 4 k-points): 7 s on 4 vCPUs (AMD EPYC).", "Our DFT code, r²SCAN DFPT Γ-point phonons, permittivity and Born charges with their ground state (16 atoms, 72 k-points, further k-points of its own for the field's response): 84 s on 16 vCPUs (Intel Xeon).", "pydefect, finite-size charge corrections, 20 runs: 2 to 3 s each on 4 vCPUs, summing to 49 s.", "Its runs, timed or not, include those on the perfect crystal, and any on an element, but not those behind its hull of competing phases."]}}